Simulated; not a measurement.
{"formula": "TiVAs", "space_group": "Pnma", "property": "orbital make-up of the electronic states", "method": {"name": "r²SCAN, with Löwdin's projections of the states", "program": "our DFT code", "known_error": "In our tests on 61 crystals, our DFT code and VASP agreed within 0.05 eV on a centre and 1 point on a share nine times in ten, but another choice of orbitals often changes a share by 10 to 60% of itself, and typically moves a centre by 0.1 eV, or by 0.3 for an early metal's d and 0.7 for a metal's p."}, "notes": ["Our DFT code projects the states on free atoms' orbitals, made orthogonal by Löwdin's method, and our own script averages over energy, so counts and shares are approximate.", "A shell's centre is the mean energy of the middle 80% of its filled states, over all its element's atoms, and its marks are the means around their 10% and 90% points. Its count includes its share of the bonds, so a formally empty shell has one too.", "Energies are from the Fermi level, and states are counted down to −17 eV. A shell may have gaps between its marks, so its centre is a mean and needn't be a level. Weight in a distant band can pull a mark far out, and the centre too.", "Densities of states are of both spins, and are converged to about 5%, except beside narrow peaks and in dips. Those at the Fermi level are averaged over about 0.1 eV, so beside a steep edge they take in its tail.", "The rest of the states lies in shells that aren't named, such as most elements' outer s, or in no orbital, as between the atoms. Most metals' empty p shells aren't projected on, so their neighbours' counts and shares take in part of that weight."], "values": {"filled_shells": {"Ti 3d": {"electrons_per_atom": 3.1, "centre_eV": -2.15, "lower_mark_eV": -5.7, "upper_mark_eV": -0.5}, "V 3d": {"electrons_per_atom": 4.1, "centre_eV": -1.95, "lower_mark_eV": -5.0, "upper_mark_eV": -0.7}, "As 4s": {"electrons_per_atom": 1.5, "centre_eV": -12.56, "lower_mark_eV": -13.3, "upper_mark_eV": -10.7}, "As 4p": {"electrons_per_atom": 3.8, "centre_eV": -4.76, "lower_mark_eV": -6.4, "upper_mark_eV": -3.0}}, "states_at_the_fermi_level_per_eV_per_atom": 0.46, "mean_states_per_eV_per_atom_in_ranges_from_the_fermi_level": {"−1.5 to 0 eV": 0.71, "−0.3 to 0 eV": 0.46, "0 to 0.3 eV": 0.54, "0 to 1.5 eV": 1.0}, "shares_at_the_fermi_level_percent": {"Ti 3d": 49, "V 3d": 42, "As 4p": 4, "the rest": 4}, "states_at_the_fermi_level_per_eV_per_atom_of_its_element": {"Ti 3d": 0.68, "V 3d": 0.58, "As 4s": 0.004, "As 4p": 0.052}}, "structure": {"cell": {"a": 6.502, "b": 3.437, "c": 7.889}, "sites": [["Ti", "4c", 0.0522, 0.25, 0.1671], ["V", "4c", 0.1289, 0.25, 0.5583], ["As", "4c", 0.2467, 0.25, 0.8596]], "relaxed_in": "r²SCAN", "starting_structure": "a calculated one from the Open Quantum Materials Database"}, "ground_state": {"method": "r²SCAN", "program": "our DFT code", "energy_above_hull_meV_per_atom": 0, "magnetic_order": "none"}, "notes_on_the_results": {"notes": ["Within 1.5 eV of the Fermi level the density of states, per eV and atom and averaged over about 0.1 eV, is highest (1.83) at the lower end of that range. Within 1.5 eV of the Fermi level it is lowest (0.33) at −0.40 eV."]}, "run_times": {"this_property": ["Our DFT code, r²SCAN single point with density of states (12 atoms, 300 k-points, 1,710-point k-mesh for the density of states): 30 s on 16 vCPUs (AMD EPYC)."]}}